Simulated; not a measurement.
{"formula": "SrCO3", "space_group": "Pnma", "property": "the elastic constants, and the bulk, shear and Young's moduli", "method": {"name": "small strains, starting from the crystal as relaxed in vdW-DF2", "program": "VASP 6.6.1", "run_in": "vdW-DF2", "as_run": ["VASP strained the relaxed crystal, in vdW-DF2."], "by_quantity": ["bulk modulus: vdW-DF2, Hill's mean"], "in_general": "The cell is strained slightly along each independent direction, its atoms are relaxed, and the elastic constants are read from the stresses, in the ground state's own method and magnetic order. The moduli are Hill's means for a dense polycrystal at 0 K. They say how a perfect crystal gives at first, and nothing of when it yields or breaks. Our DFT code, VASP or ABINIT gives the forces and stresses, and our own scripts fit the constants to them. Outside our DFT code they also relax the atoms, and they correct VASP's stress for its cutoff."}, "notes": ["VASP strained the relaxed crystal, in vdW-DF2."], "structure": {"cell": {"a": 6.165, "b": 5.21, "c": 8.543}, "sites": [["Sr", "4c", 0.2424, 0.25, 0.0837], ["C", "4c", 0.0838, 0.25, 0.7403], ["O", "4c", 0.0939, 0.25, 0.5881], ["O", "8d", 0.0845, 0.0332, 0.8172]], "relaxed_in": "vdW-DF2", "starting_structure": "a measured one from the Crystallography Open Database"}, "values": {"bulk_modulus_in_GPa": 60, "shear_modulus_in_GPa": 30, "Young's_modulus_in_GPa": 76}, "notes_on_the_results": {"notes": ["Elastic constants in GPa (atoms relaxed under strains of about 1%, x along a and y in the plane of a and b): C₁₁ = 75.5, C₁₂ = 32.3, C₁₃ = 40.5, C₂₂ = 139, C₂₃ = 53.3, C₃₃ = 95.0, C₄₄ = 33.2, C₅₅ = 33.1, C₆₆ = 25.3.", "A polycrystal, by Hill's mean: bulk modulus 60.1 GPa, shear modulus 29.7 GPa, Young's modulus 76.4 GPa, Poisson's ratio 0.29."]}, "run_times": {"this_calculation": ["The learned potential PET-OMat, finite-difference Hessian to precondition DFT's relaxation, 7 runs (20 atoms): 8 to 14 s each on 4 vCPUs (Intel Xeon), summing to 65 s.", "VASP, vdW-DF2 relaxation in a fixed cell for the elastic constants, 7 runs (20 atoms, 72 k-points): from 3.2 min (2 steps) to 7.7 min (3 steps) on 32 vCPUs, summing to 35 min.", "Together these used 19 vCPU-hours."]}}